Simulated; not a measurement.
{"formula": "NaCd2GaS4", "space_group": "I-42m", "property": "band gap", "method": {"name": "HSE06, without phonons or spin–orbit coupling, but for the values that name the coupling", "program": "dft", "known_error": "In our tests on 150 semiconductors to which it gave 1 to 4 eV, HSE06 missed the measured gap by 0.3 eV on average, and was up to about 1 eV too narrow in ionic ones."}, "values": {"band_gap_eV": 2.77, "gap_type": "direct", "valence_top_at": "Γ", "conduction_bottom_at": "Γ", "least_direct_gap_eV": 2.77, "band_gap_with_spin_orbit_eV": 2.77}, "structure": {"cell": {"a": 6.087, "c": 10.449}, "sites": [["Na", "2a", 0, 0, 0], ["Cd", "4d", 0, 0.5, 0.25], ["Ga", "2b", 0, 0, 0.5], ["S", "8i", 0.2201, 0.2201, 0.3792]], "relaxed_in": "r²SCAN", "starting_structure": "a calculated one from the Alexandria database"}, "ground_state": {"method": "r²SCAN", "program": "dft", "energy_above_hull_meV_per_atom": 10, "band_gap_eV": 2.21, "magnetic_order": "none"}, "notes_on_the_results": {"notes": ["Spin–orbit coupling doesn't change the gap in r²SCAN on this structure, and so is taken not to change HSE06's."]}, "run_times": {"this_property": ["HSE06 single point with band energies (8 atoms, 75 k-points, bands at 3 k-points): 23 s on 16 vCPUs (Intel Xeon).", "r²SCAN+SOC single point with band energies (8 atoms, 75 k-points, with a search for the band edges over many further k-points): 16 s on 16 vCPUs (AMD EPYC).", "Together these used 10 vCPU-minutes.", "Of these, the runs added for a study of the band edges with spin–orbit coupling (methods run: r²SCAN+SOC) used 4.3 vCPU-minutes.", "A calculation may also rest on runs that weren't added for it."]}}